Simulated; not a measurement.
{"material": "amorphous Si₄₁Na₃₂Al₂₇ oxide", "nominal_atomic_percent": {"Al": 11.32, "Na": 13.42, "O": 58.07, "Si": 17.19}, "how_its_cells_were_made": "The learned potential PET-MAD-S 1.6 cooled 6 melts of about 99 atoms (starting temperature 4100 to 4400 K) at 90 to 96 K/ps, with its pressure corrected to DFT's, to 45% of their starting temperature, and then to 300 K in a few ps. VASP, in r²SCAN+rVV10 without spin, then relaxed each glass's atoms and volume at 0 K. Springs kept the hot anions from pairing. So fast a quench leaves more disorder than a real glass has, and the composition may really crystallise or unmix.", "cell": "Number 1 of 6. One cell's values scatter about the glass's.", "atoms_in_the_cell": {"Al": 11, "Na": 13, "O": 57, "Si": 17}, "structure": {"method": "A learned potential's quench, last relaxed in r²SCAN+rVV10 by our DFT code.", "cubic_cell_side_angstrom": 10.959, "positions_angstrom": {"Al": [[2.35, 10.26, 2.89], [4.37, 5.1, 5.3], [8.04, 10.08, 9.77], [9.82, 1.05, 8.0], [4.79, 8.5, 1.63], [5.79, 3.13, 0.84], [2.6, 3.81, 0.69], [10.68, 5.6, 7.83], [1.48, 5.29, 2.71], [0.59, 1.96, 2.19], [6.56, 8.25, 8.13]], "Na": [[10.47, 10.36, 0.49], [2.58, 9.5, 8.88], [6.85, 6.63, 10.75], [8.35, 1.82, 2.78], [5.69, 7.69, 5.14], [2.25, 3.46, 8.41], [9.54, 7.49, 2.62], [3.57, 2.2, 3.42], [0.72, 7.81, 5.14], [10.53, 8.66, 8.17], [3.6, 0.84, 0.44], [9.56, 3.51, 10.73], [8.4, 10.2, 5.38]], "O": [[4.98, 6.83, 1.24], [9.86, 1.07, 6.23], [3.06, 8.74, 1.92], [2.16, 5.19, 10.57], [4.13, 10.91, 3.19], [6.02, 0.94, 6.89], [3.0, 3.99, 5.34], [2.14, 9.53, 4.48], [8.39, 3.77, 6.12], [9.59, 4.35, 8.44], [7.7, 3.35, 1.19], [1.48, 0.0, 10.21], [0.74, 9.41, 2.03], [6.08, 1.39, 0.66], [5.6, 8.69, 3.15], [1.1, 5.49, 4.39], [1.71, 7.91, 10.81], [1.17, 5.01, 7.04], [7.57, 8.21, 6.68], [7.69, 6.16, 5.2], [5.85, 4.41, 10.54], [2.04, 2.58, 10.46], [10.48, 1.61, 3.6], [1.95, 0.93, 2.37], [5.3, 9.37, 7.57], [8.12, 2.13, 8.17], [5.88, 4.21, 5.36], [8.09, 10.48, 0.54], [4.26, 4.69, 8.39], [5.48, 9.79, 0.69], [6.77, 0.04, 2.76], [5.57, 6.91, 8.66], [6.95, 4.51, 8.17], [3.57, 10.88, 6.36], [6.74, 0.14, 9.25], [7.64, 8.44, 9.47], [8.16, 6.01, 1.67], [7.96, 4.08, 3.63], [4.18, 6.41, 6.45], [4.59, 6.12, 3.88], [3.14, 5.13, 2.07], [5.9, 10.2, 5.13], [2.91, 6.99, 8.75], [4.06, 2.96, 1.13], [5.51, 2.47, 8.87], [9.36, 8.23, 4.73], [1.15, 3.68, 1.99], [0.93, 6.81, 2.08], [1.39, 0.85, 5.44], [0.4, 3.18, 5.46], [0.32, 6.54, 9.16], [10.78, 1.67, 0.6], [9.79, 6.71, 6.83], [1.3, 9.54, 6.98], [0.05, 1.92, 8.9], [5.84, 4.56, 2.21], [9.43, 10.55, 8.83]], "Si": [[4.63, 5.71, 2.34], [6.57, 1.38, 8.34], [2.06, 10.37, 5.87], [8.66, 7.33, 5.84], [5.63, 4.08, 9.02], [5.13, 10.57, 6.54], [0.89, 1.47, 10.26], [1.44, 4.42, 5.56], [1.77, 6.56, 9.87], [1.56, 8.16, 1.46], [7.41, 4.56, 5.08], [7.55, 4.65, 2.14], [6.61, 10.91, 1.07], [0.01, 1.65, 5.17], [8.3, 3.76, 7.71], [5.53, 10.24, 3.55], [4.21, 6.32, 8.05]]}}, "density": {"method": "The volume that VASP's r²SCAN+rVV10 gave after the learned potential's quench.", "known_error": "It was 4% from the measured density (root mean square) in 45 oxide glasses and dense films.", "g_per_cm3": 2.5}, "thermal_conductivity": {"method": "Calculated by the harmonic theory of Allen and Feldman, in r²SCAN+rVV10 without spin, by our plane-wave PAW DFT code. That relaxed the cell's atoms again at its volume, to 0.003 eV/Å, and found its force constants by perturbation theory, at 500 eV and Γ. They were interpolated to 4×4×4 wavevectors, with the long-ranged forces of the Born charges. A mode's diffusivity sums its couplings to the others by the heat flux, and we gave that sum's delta function a Gaussian's standard deviation of 1.3 meV, which is four spacings of the lower half of the modes. The modes have Bose–Einstein statistics, and the structure is frozen at every temperature. Anharmonicity, the long free paths of sound waves, any electrons' heat and a film's interfaces are left out.", "known_error": "It usually reads low, and it failed its check on films. For about 55 bulk oxide glasses at room temperature, it gave a median 0.8 of the measured value, and 0.65 to 1.1 for eight in ten. About a quarter of those were measured as diffusivities, which we multiplied by our own heat capacities. For 19 oxide and nitride films the median was 0.8 too, but that range was 0.5 to 1.6, and it predicted the changes between one laboratory's films no better than assuming none. In–Zn and In–Ga–Zn oxides read 0.45 to 0.75, and no oxide of Hf or Zr could be checked. Other temperatures are nearly unchecked, and the cold values can be much lower still, as Si₃N₄'s was at 100 K.", "at_300_k_w_per_m_k": 0.86, "along_x_y_and_z_at_300_k_w_per_m_k": [0.792, 0.799, 0.99], "by_temperature_w_per_m_k": {"100 K": 0.439, "150 K": 0.606, "200 K": 0.721, "250 K": 0.801, "300 K": 0.86, "400 K": 0.939, "500 K": 0.987, "600 K": 1.02}}, "dielectric_response": {"method": "Perturbation theory in r²SCAN+rVV10 by our DFT code, on a shifted 2×2×2 mesh, with the ions' part from the harmonic modes at Γ. One soft mode can dominate that part in a cell.", "known_error": "These weren't themselves checked against measurements. In 356 oxide cells both constants were a median 2% above those of a method in VASP, whose static constant erred by about 25% against measured oxides. That one was 1.6 to 1.8 times too high for five of nine films with much La or Zr, and only 0.4 to 0.6 of the four highest measured constants, those of Nb₂O₅, SrTa₂O₆, LaLuO₃ and a bismuth borate.", "electronic_dielectric_constant": 2.32, "static_dielectric_constant": 6.64, "mean_born_charges_e": {"Al": 2.6, "Na": 1.09, "O": -1.65, "Si": 3.01}}, "run_times": ["r²SCAN+rVV10 relaxation, perturbation theory with a field and Allen–Feldman sums in our DFT code (98 atoms): 391 s on 16 vCPUs (AMD EPYC)."]}